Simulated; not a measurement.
{"formula": "Ag2GeAsSe4", "space_group": "P1", "property": "optical response and colour of a metal", "method": {"name": "r²SCAN", "program": "dft", "known_error": "In our tests on 21 metals, its reflectance near 633 nm missed the measured one by 4 percentage points in the median, but by 19 to 28 in copper, TiN and AuAl₂, and in an earlier test by 38 in VN."}, "notes": ["The spectrum is that of independent particles, without local fields or spin–orbit coupling. The free electrons' damping isn't calculated, but taken as 0.1 eV. The transitions between bands are smeared by 0.1 eV, and their lifetimes, which would smooth peaks and dips, are left out.", "A reflectance is a flat surface's at normal incidence, and the colour is that of its mirror reflection in daylight. They and ε are means over polarisations. The film is free-standing and has that mean ε, and the sunlight is AM1.5G. The sphere is far smaller than the wavelength, and a value for a range is a mean over photon energy.", "r²SCAN puts the filled d bands of Ag too high, so any transitions from them begin too low, in a true metal by some tenths of an eV.", "The lowest plasmon is taken as the first energy at which ε₁ rises through zero with an ε₂ under 2, or under 5 if that zero is sharp. The strongest peak of energy loss can lie far higher. Over 8 eV ε₁ often grazes zero, so the plasmon can be many eV wide, and another zero could have counted. Its energy hasn't been tested against measurement."], "structure": {"cell": {"a": 4.15, "b": 6.698, "c": 6.847, "alpha": 82.23, "beta": 87.66, "gamma": 73.8}, "sites": [["Ag", "1a", 0, 0, 0], ["Ag", "1a", 0.2327, 0.5268, 0.7434], ["Ge", "1a", 0.4754, 0.0393, 0.4986], ["As", "1a", 0.6915, 0.5277, 0.2387], ["Se", "1a", 0.196, 0.7696, 0.3748], ["Se", "1a", 0.4472, 0.2537, 0.1588], ["Se", "1a", 0.6033, 0.725, 0.9078], ["Se", "1a", 0.9566, 0.2446, 0.6519]], "relaxed_in": "r²SCAN", "starting_structure": "a calculated one from the Alexandria database"}, "values": {"unscreened_plasma_energy_of_free_electrons_eV": 2.38, "least_unscreened_plasma_energy_over_polarisations_eV": 1.91, "polarisation_of_plasmon_and_onset": "in the direction in which the crystal conducts best", "lowest_plasmon_eV": 16.85, "interband_onset_eV": null, "reflectance_percent": {"450 nm": 44, "550 nm": 44, "633 nm": 42, "650 nm": 41}, "permittivity_at_633_nm": {"ε1": 16, "ε2": 11}, "interband_ε2": {"0.5 eV": 27, "0.75 eV": 14, "1 eV": 9.0, "1.25 eV": 6.0, "1.5 eV": 4.7, "2 eV": 12, "3 eV": 14, "5 eV": 8.3}, "colour_CIELAB": {"L*": 72, "a*": -2, "b*": -1, "C*": 2}, "sunlight_absorbed_by_an_opaque_piece_percent": 60, "daylight_through_a_10_nm_film_percent": 28, "width_of_hyperbolic_range_eV": 0.0, "absorption_of_a_small_sphere_in_water_um2_per_um3": {"400 to 700 nm": 9.8, "700 to 1350 nm": 5.5}, "mean_interband_ε2_from_800_to_2500_nm": 11}, "ground_state": {"method": "r²SCAN", "program": "dft", "energy_above_hull_meV_per_atom": 82, "magnetic_order": "none"}, "notes_on_the_results": {"notes": ["The free electrons' plasma energy is 2.38 eV (2.8 at 44° from b, 2.4 at 41° from a and 1.9 at 46° from b). The plasmon is given for light polarised in the direction in which the crystal conducts best. That polarisation's ε₁ first rises through zero at 0.95 eV, but with an ε₂ of 9.3 that is too damped to count as a plasmon. The lowest zero that is sharp, or has little loss, is the plasmon at 16.85 eV.", "Up to 8 eV, the mean ε₂ of the transitions between bands has a local peak of 16 at 2.5 eV. For light polarised in the direction in which the crystal conducts best, the ε₂ of the transitions between bands is already over 1 at 0.3 eV, the lowest energy that is looked at, so no onset is given. A clear window, in which it stays under 1 just above the plasmon, is looked for only where the plasmon lies under 5 eV.", "At 633 nm, depending on the polarisation, the reflectance runs from 40 to 43%, a contrast of 4 points by the unrounded values.", "Between 0.5 and 5 eV, a small sphere of it in water absorbs with its most prominent peak at 0.99 eV, where its cross-section for each volume is 9.1 μm² per μm³ and ε is −0.56 + 6.8i for the polarisation that absorbs most. By 5 eV that cross-section has risen further, to 59. The sphere's plasmon needs ε₁ near −3.5 and a small ε₂.", "From 3.38 eV to 5.27 eV, ε₁ is negative for one polarisation and positive for another, and that is the widest of several such stretches. But to count as hyperbolic it has to be larger in size than ε₂ in both, and no such range is 0.05 eV wide. Within that stretch it comes nearest at 4.65 eV, where ε is −1.5 + 9.7i at 21° from b and 1.6 + 10i at 31° from c."]}, "run_times": {"this_property": ["r²SCAN single point with independent-particle optics (8 atoms, 350 k-points, 175-point k-mesh for the optics, 118 bands, k·p interpolation between the k-points): 51 s on 16 vCPUs (AMD EPYC)."]}}